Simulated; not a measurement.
{"formula": "MgCo2Ga3", "space_group": "Cmcm", "property": "altermagnetism and spin splitting", "method": {"name": "r²SCAN", "program": "dft", "known_error": "Its classing of a given order agreed with a second analysis for all 137 antiferromagnets in our tests, so it is as sure as the calculated order and structure."}, "notes": ["The remaining notes are on the crystal's structure and ground state.", "r²SCAN puts the magnetic metals Cr, Fe and Co too low in energy beside many of their compounds, so one that has been made can seem unstable, most of all where that element is among its competing phases.", "r²SCAN can give a metal moments that are too large, or that the real one lacks, and can choose the wrong order."], "structure": {"cell": {"a": 8.635, "b": 8.044, "c": 5.291}, "sites": [["Mg", "4c", 0, 0.0549, 0.25], ["Co", "8e", 0.2668, 0, 0], ["Ga", "4c", 0, 0.4907, 0.25], ["Ga", "8g", 0.2218, 0.7561, 0.25]], "relaxed_in": "r²SCAN", "starting_structure": "a guess, made by putting other elements into another crystal's structure, and relaxing or resizing it with learned potentials"}, "values": {"is_altermagnet": false, "largest_spin_moment_within_a_sphere_μB": 0.96}, "ground_state": {"method": "r²SCAN", "program": "dft", "energy_above_hull_meV_per_atom": 42, "magnetic_order": "antiferromagnetic"}, "notes_on_the_results": {"notes": ["In the calculated order, spins are opposed in all of the Co–Co pairs at 2.65 Å. The real crystal's pattern can be another.", "It isn't an altermagnet, since an inversion takes one spin's atoms to the other's, which makes the two spins' bands the same at every k-point. None of the orders that were searched is one."]}}